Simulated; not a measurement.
{"formula": "RbTlFe2Cl8", "space_group": "C2/m", "property": "refractive index and optical absorption", "method": {"name": "r²SCAN+U+rVV10 by independent particles, moved to HSE06's gap, without excitons, local fields, phonons or spin–orbit coupling", "program": "dft", "known_error": "We have no test on magnets, and in our tests on 54 other crystals with direct gaps over 1.2 eV, it missed the refractive index measured below the gap by 3% on average."}, "notes": ["In a magnet one shift for all transitions is crude, and those within an ion's own shell, which colour many such crystals, are missing. If p, d or f levels of Tl form a band edge, spin–orbit coupling mixes them, which can brighten a weak or forbidden transition, though not one that parity forbids.", "The onsets share the error of HSE06's gap. In our tests on 44 magnetic insulators of 3d metals, HSE06 missed the measured gap, mostly an edge of absorption, by 0.7 eV on average, and was usually too wide.", "The remaining notes are on the crystal's structure and ground state.", "In our tests on five chlorides and bromides, the gap in r²SCAN with a U was up to 1.5 eV too narrow.", "r²SCAN+U+rVV10 can choose the wrong magnetic order, or give one to a crystal that really has none."], "caution": "The crystal's structure or ground state is in some doubt; see the notes after the results.", "values": {"refractive_index_at_long_wavelengths": 1.79, "electronic_permittivity": 3.19, "refractive_index_at_589_nm": 1.85, "refractive_index_at_589_nm_by_polarisation": {"at 21° from a": 1.82, "along b": 1.85, "at 22° from c": 1.89}, "birefringence_at_long_wavelengths": 0.057, "birefringence_at_589_nm": 0.068, "abbe_number": 14, "onset_of_direct_absorption_at_1_per_μm_eV": 3.41, "onset_above_band_gap_eV": 0.08, "onset_of_direct_absorption_at_10_per_μm_eV": 3.55, "direct_absorption_at_589_nm_per_μm": 0, "efficiency_of_an_ideal_solar_cell_0.5_μm_thick_by_direct_absorption_percent": 1.6}, "structure": {"cell": {"a": 9.901, "b": 7.129, "c": 10.463, "beta": 91.24}, "sites": [["Rb", "2a", 0, 0, 0], ["Tl", "2c", 0, 0, 0.5], ["Fe", "4i", 0.441, 0, 0.7452], ["Cl", "4i", 0.3245, 0, 0.5631], ["Cl", "4i", 0.3304, 0, 0.9263], ["Cl", "8j", 0.0736, 0.2501, 0.7463]], "relaxed_in": "r²SCAN+U+rVV10 (U = 2.5 eV on Fe)", "starting_structure": "a calculated one from the Alexandria database"}, "ground_state": {"method": "r²SCAN+U+rVV10", "program": "dft", "energy_above_hull_meV_per_atom": 26, "magnetic_order": "antiferromagnetic"}, "notes_on_the_results": {"notes": ["Every transition is moved up by 0.78 eV, which makes the least direct gap 3.39 eV, as in HSE06. The band gap in HSE06 is 3.33 eV, and without phonons nothing is absorbed between the two.", "The transition across r²SCAN+U+rVV10's least direct gap is weak: its Kane energy 2|p|²/m is 0.04 eV, as a mean over polarisations. That is summed over the 2 transitions within about 0.03 eV of the lowest. The first transition at that point whose mean Kane energy is 1 eV or more lies 2.82 eV higher.", "The polarisations' onsets lie close together: their spread, from where one reaches 1 per μm to where all do, is 0.06 eV.", "Up to 10 eV, the mean ε₂, smoothed by 0.1 eV, has peaks of 3.2 at 4.0 eV, 1.6 at 6.1 eV, 2.8 at 6.8 eV and 2.9 at 7.7 eV.", "The remaining notes are on the crystal's structure and ground state.", "The crystal's relaxation moved far from the starting structure."]}, "run_times": {"this_property": ["HSE06 single point with band energies (24 atoms, 12 k-points, bands at 5 k-points, spin-polarised): 60 s on 32 vCPUs (AMD EPYC).", "r²SCAN+U+rVV10 single point with independent-particle optics (24 atoms, 64 k-points, 32-point k-mesh for the optics, 259 bands, k·p interpolation between the k-points, spin-polarised): 2.8 min on 16 vCPUs (Intel Xeon).", "r²SCAN+U+rVV10 single point with independent-particle optics (24 atoms, 64 k-points, 1 k-point for the optics, 74 empty bands, spin-polarised): 3.8 min on 16 vCPUs (Intel Xeon).", "Together these used 2.3 vCPU-hours."]}}